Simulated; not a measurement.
{"formula": "La4Cu4O4Se3S", "space_group": "P4mm", "property": "lattice thermal conductivity", "of": {"temperature_K": 600}, "method": {"name": "the phonons' Boltzmann equation with three-phonon, four-phonon and isotope scattering, and wave-like tunnelling between branches, on forces from r²SCAN", "program": "The DFT code, phono3py 4.13 and FourPhonon 1.3, with our own scripts for the force constants", "known_error": "In our tests near 300 K, some in PBEsol, crystals that were too anharmonic for this method or had imaginary modes came out at 0.3 to 4 times the measured value."}, "notes": ["Se and S are ordered here on sites with like surroundings, over which a real sample may mix them at random. The conductivity is the ordered model's. Scattering by disorder is left out, so the disordered alloy's may be several times lower, above all where it mixes unlike masses.", "An element's sites are numbered in the order in which the structure lists them.", "Wavevectors q are in the reciprocal axes of the conventional cell.", "The remaining notes are on the crystal's structure and ground state.", "r²SCAN puts Cu's and Ag's filled d levels too high, so such a compound's gap is typically 0.6 to 1.1 eV too narrow, and can close."], "caution": "Some of these results are doubtful; see the notes after them.", "values": {"conductivity_W_per_m_K": null}, "structure": {"cell": {"a": 5.717, "c": 8.737}, "sites": [["La", "1a", 0, 0, 0.0003], ["La", "1b", 0.5, 0.5, 0.0017], ["La", "2c", 0.5, 0, 0.2855], ["Cu", "4d", 0.2642, 0.2642, 0.634], ["O", "4d", 0.2501, 0.2501, 0.1433], ["Se", "1a", 0, 0, 0.4802], ["Se", "2c", 0.5, 0, 0.806], ["S", "1b", 0.5, 0.5, 0.4736]], "relaxed_in": "r²SCAN", "starting_structure": "a calculated one from the Materials Project"}, "ground_state": {"method": "r²SCAN", "program": "dft", "energy_above_hull_meV_per_atom": 0, "magnetic_order": "none"}, "notes_on_the_results": {"notes": ["The conductivity isn't settled, since at 600 K the calculated widths of its phonons are on average 26.6% of their frequencies, counting none as over 100%, and we trust this perturbation theory only up to 8%. Without four-phonon scattering, whose calculated rates are unsure once they are so high, the mean width would be 15.4%. The fitted force constants give no imaginary phonon.", "The solution itself came to 1.12 W/(m K), as a mean over directions. That and the figures below may be far off, and count as no values. In our tests, crystals that were too anharmonic mostly came out at 0.4 to 0.9 times their measured conductivities, but CuI at 4 times. The force constants were fitted to the forces in 86 randomly displaced supercells, with Born charges found by perturbation theory with r²SCAN.", "By direction, the solution came to 1.44 W/(m K) in the plane of a and b, and 0.48 along c.", "The heat capacity is 2.26 MJ/(m³ K). In displacements as large as classical thermal motion's, the cubic forces are 25% of the harmonic ones. The strongest bonds set that figure, which says little of a loosely held atom. Over all the modes, most of which carry little heat, the phonons' widths are on average 26.6% of their frequencies, and would be 15.4% without four-phonon scattering. Four-phonon collisions make 20% of the scattering of those that carry the heat.", "Half of the heat is carried by phonons below 325 cm⁻¹, and nine tenths below 432, in a spectrum that reaches 544. Half is carried by free paths of over 1.8 nm, in modes that hold 3.9% of the heat capacity. Half is carried by phonons that are faster than 3.1 km/s, and half by those that live longer than 0.48 ps. These medians follow whichever modes still carry the heat, so more scattering can raise them. Those figures are of the mean over directions. In the worst one, half of the heat is carried by modes that hold 0.11% of the heat capacity, and the carriers' velocities have a median component that way of 2.3 km/s, and their lifetimes a median of 5.1 ps. In the best, those are 2.3%, 2.9 km/s and 0.45 ps.", "By frequency, in steps of 50 cm⁻¹ from zero, the shares of the heat are 26, 5, 9, 2, 0, 2, 21, 22, 5 and 5%, with 3% above 500. By branch, counted from the lowest at each wavevector, the first 6 carry 8, 9, 11, 0, 1 and 0%, and the other 42 together 70%.", "These are the 8 modes with the largest shares of the heat on this mesh of 405 wavevectors, each with its number of equivalent wavevectors, its frequency, speed and lifetime, and their joint share: branch 3 at q = (0, 0, 1/5), ×2, 29 cm⁻¹, 3.8 km/s, 12 ps, 3.1%; branch 2 at q = (1/9, 0, 0), ×4, 19 cm⁻¹, 2.9 km/s, 11 ps, 2.7%; branch 1 at q = (1/9, 0, 1/5), ×8, 21 cm⁻¹, 2.0 km/s, 12 ps, 2.7%; branch 3 at q = (1/9, 0, 0), ×4, 30 cm⁻¹, 4.2 km/s, 5.0 ps, 2.6%; branch 3 at q = (1/9, 0, 1/5), ×8, 41 cm⁻¹, 3.7 km/s, 3.3 ps, 2.6%; branch 43 at q = (1/9, 0, 1/5), ×8, 352 cm⁻¹, 10 km/s, 0.58 ps, 2.2%; branch 1 at q = (1/9, 1/9, 1/5), ×8, 26 cm⁻¹, 2.0 km/s, 5.5 ps, 1.1%; branch 3 at q = (1/9, 1/9, 0), ×4, 44 cm⁻¹, 4.2 km/s, 2.3 ps, 1.0%. The modes nearest Γ also stand for the longer waves that the mesh misses, so their shares, and those of the lowest frequencies, depend on the mesh. The four-phonon rates are sampled at random, so the lifetime and share of a mode that is scattered mostly that way can be far off.", "It would be 25% higher without four-phonon scattering, the same with one isotope of each element, and 2% lower by relaxation times, which treat every collision as resisting the flow. Tunnelling between modes gives 25% of it, or 0.29 W/(m K), which is left out of the shares of the heat above. Our own correction for the longest sound waves, which phono3py's mesh samples poorly, gives 6% of the conductivity. In grains of 100 nm, whose walls scatter every phonon, it is 1.07 W/(m K), or 96% as much. That includes 0.29 W/(m K) of tunnelling, which was calculated again with the walls' scattering added to the modes' widths. Of the heat in those grains, tunnelling aside, half is carried below 330 cm⁻¹ and nine tenths below 432, and the lowest three branches carry 25%. With tunnelling, the conductivity within such a grain is 1.40 W/(m K) along a, 1.40 along b and 0.43 along c. Tunnelling isn't calculated again for the mean values without four-phonon scattering and with one isotope of each element, but is held at 0.29 W/(m K).", "By the fitted force constants, the lowest optical mode at Γ is 63 cm⁻¹, moving the atoms mostly perpendicular to c, with 53% of its kinetic energy on Cu and 35% on La (17% on La3 and 10% on La2); and the lowest mode of the waves that double the cell, at Z, is 35 cm⁻¹, moving the atoms mostly perpendicular to c, with 73% of its kinetic energy on La (37% on La3 and 19% on La2). Under 40 cm⁻¹ the fit can be off by tens of cm⁻¹, and can hide a weak instability. A mode can be low because its atoms are heavy, so these shares needn't show which atom is held most loosely.", "At 600 K its phonons are strongly damped. Heat then also shifts their frequencies, which is left out, and can change the value by a third or more.", "A separate calculation of its harmonic spectrum, by frozen waves, found no imaginary mode at its own wavevectors."]}, "run_times": {"this_property": ["Drawing of randomly displaced supercells: 2 s on 4 vCPUs (AMD EPYC).", "r²SCAN single point, 88 runs: from 9 s (48 atoms, 2×2×2 k-mesh) to 64 s (80 atoms, 2×2×2 k-mesh) on 16 vCPUs, summing to 40 min.", "r²SCAN single point, 2 runs (48 atoms, 6 k-points): 39 s each on 4 vCPUs (AMD EPYC).", "r²SCAN DFPT permittivity and Born charges with their ground state (16 atoms, 75 k-points, further k-points of its own for the field's response): 35 s on 16 vCPUs (AMD EPYC).", "phono3py and FourPhonon, phonon Boltzmann transport with three-phonon scattering and randomly sampled four-phonon processes, after a fit of force constants to given forces (16 atoms, 405 three-phonon q-points): 2.3 min on 16 vCPUs (AMD EPYC).", "Together these used 12 vCPU-hours."]}}